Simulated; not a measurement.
{"formula": "Ac4B4Br5", "space_group": "C2/m", "property": "relaxed structure and formation energy", "method": {"name": "r²SCAN+rVV10", "program": "our DFT code", "known_error": "On compounds with a large volume per atom in our tests, it missed measured formation enthalpies by 0.06 eV per atom and volumes by 1.7% on average."}, "notes": ["A learned potential took the relaxation's first steps, and DFT finished it. No distortion of lower symmetry was looked for, except any that an order of spins or orbitals brings, so the crystal may be unstable against one.", "The values with spin–orbit coupling rest on a further run, with no atom moved. All the others leave it out. In our tests on six compounds, our DFT code and VASP differed by 0.01 eV per atom on average in the coupling's effect on the formation energy.", "The hull is built from a list of measured and predicted phases of these elements, in the same method. Most of those were relaxed by a learned potential and then loosely by DFT, which in a few left the potential's cell as it was.", "The states at the Fermi level are averaged over about 0.1 eV.", "A label such as Ac1 counts that element's sites, in the structure's order.", "Actinium has no stable isotope, so this crystal is radioactive."], "caution": "Some of these results are doubtful; see the notes after them.", "values": {"formation_energy_eV_per_atom": -1.495, "energy_above_hull_meV_per_atom": 0, "cohesive_energy_eV_per_atom": 5.19, "band_gap_eV": 0.0, "states_at_fermi_level_per_eV_per_atom": 0.04, "unenhanced_sommerfeld_coefficient_mJ_per_K2_per_mol_of_atoms": 0.08, "density_g_per_cm3": 6.7, "volume_Å3_per_atom": 25.74, "magnetic_order": "none", "formation_energy_with_spin_orbit_eV_per_atom": -1.485, "band_gap_with_spin_orbit_eV": 0.0, "states_at_fermi_level_with_spin_orbit_per_eV_per_atom": 0.04, "dimensions_of_bonding": 3, "is_polar": false, "nearest_neighbours_Å": {"B–B": 1.61, "Ac–B": 2.75, "Ac–Br": 3.16}, "neighbours": {"Ac1": "4 B (1 at 2.75, 1 at 2.76 and 2 at 2.92 Å) and 5 Br (2 at 3.16, 2 at 3.19 and 1 at 3.28 Å)", "Ac2": "4 B (2 at 2.77 and 2 at 2.82 Å) and 6 Br at 3.26 to 3.71 Å", "B1": "3 B (1 at 1.61 and 2 at 1.70 Å) and 4 Ac (2 at 2.82 and 2 at 2.92 Å)", "B2": "3 B (2 at 1.70 and 1 at 1.98 Å, the nearest two 109° apart) and 4 Ac (1 at 2.75, 1 at 2.76 and 2 at 2.77 Å)", "Br1": "4 Ac at 3.44 Å", "Br2": "5 Ac (2 at 3.19, 1 at 3.45 and 2 at 3.71 Å)", "Br3": "4 Ac (2 at 3.16, 1 at 3.26 and 1 at 3.28 Å)"}, "lowest_mixture_of_other_formulas": [{"formula": "AcBr3", "space_group": "P6_3/m", "share_of_atoms": 0.513, "formation_energy_eV_per_atom": -2.394, "structure_is_from": "the Materials Project"}, {"formula": "AcB6", "space_group": "Pm-3m", "share_of_atoms": 0.359, "formation_energy_eV_per_atom": -0.618, "structure_is_by_analogy": true}, {"formula": "Ac", "space_group": "P6_3/mmc", "share_of_atoms": 0.128, "formation_energy_eV_per_atom": -0.018, "lies_below_the_elements_reference": true, "structure_is_from": "the Materials Project"}], "energy_above_that_mixture_meV_per_atom": -44}, "structure": {"cell": {"a": 17.825, "b": 4.366, "c": 10.03, "beta": 120.98}, "sites": [["Ac", "4i", 0.1578, 0, 0.2338], ["Ac", "4i", 0.4382, 0, 0.1957], ["B", "4g", 0, 0.3161, 0], ["B", "4i", 0.0228, 0, 0.9286], ["Br", "2c", 0, 0, 0.5], ["Br", "4i", 0.241, 0, 0.847], ["Br", "4i", 0.3525, 0, 0.5488]], "relaxed_in": "r²SCAN+rVV10", "before_relaxation": {"source": "a guess, made by putting other elements into another crystal's structure, and relaxing or resizing it with learned potentials", "space_group": "C2/m", "cell": {"a": 18.895, "b": 4.387, "c": 20.183, "beta": 116.73}, "sites": [["Ac", "4i", 0.1071, 0, 0.2615], ["Ac", "4i", 0.1948, 0, 0.8091], ["Ac", "4i", 0.4167, 0, 0.0702], ["Ac", "4i", 0.4925, 0, 0.3694], ["B", "4i", 0.0329, 0, 0.7268], ["B", "4i", 0.0589, 0, 0.8321], ["B", "8j", 0.0466, 0.313, 0.7802], ["Br", "2a", 0, 0, 0], ["Br", "2c", 0, 0, 0.5], ["Br", "4i", 0.2278, 0, 0.0613], ["Br", "4i", 0.301, 0, 0.3059], ["Br", "4i", 0.3316, 0, 0.6125], ["Br", "4i", 0.3834, 0, 0.847]]}}, "notes_on_the_results": {"notes": ["The crystal's relaxation moved far from the starting structure.", "The crystal's relaxation began in space group C2/m with 26 atoms in the primitive cell, and ended within 0.03 Å of a smaller cell in that group.", "Through its 5 Br, Ac1 shares edges with 5 Ac, and corners with 7 Ac (Ac–Br–Ac 81 to 167°). Through its 6 Br, Ac2 shares edges with 6 Ac, and corners with 9 Ac (Ac–Br–Ac 81 to 180°). That count leaves out B.", "The formation energy is relative to fcc Ac, α-rhombohedral B and solid Br₂.", "No lower state came from starting with parallel spins."]}, "run_times": {"relaxation_and_ground_state": ["The learned potential PET-MAD, first guess at the structure, which DFT may not use (26 atoms): 13 s on 4 vCPUs (AMD EPYC).", "Our DFT code, r²SCAN+rVV10 single point, 8 runs: from 7 s (13 atoms, 108 k-points, light settings) to 2.1 min (26 atoms, 54 k-points, spin-polarised, light settings) on 16 vCPUs, summing to 7.0 min.", "Our DFT code, r²SCAN+rVV10 single point (13 atoms, 36 k-points, spin-polarised): 2.8 min on 4 vCPUs (Intel Xeon).", "Our DFT code, r²SCAN+rVV10 relaxation, 4 runs: from 75 s (13 atoms, 120 k-points, 4 steps) to 31 min (26 atoms, 80 k-points, 22 steps) on 16 vCPUs (Intel Xeon), summing to 48 min.", "Our DFT code, r²SCAN+rVV10 single point with band energies (13 atoms, 135 k-points, bands at 218 k-points): 95 s on 16 vCPUs (Intel Xeon).", "Our DFT code, r²SCAN+rVV10 single point with density of states (13 atoms, 81 k-points, 648-point k-mesh for the density of states): 42 s on 16 vCPUs (Intel Xeon).", "Our DFT code, r²SCAN+rVV10+SOC single point with density of states (13 atoms, 81 k-points, 648-point k-mesh for the density of states): 5.6 min on 16 vCPUs (Intel Xeon).", "Together these used 17 vCPU-hours."]}}